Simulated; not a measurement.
{"formula": "InN", "space_group": "P6_3mc", "property": "point defect", "of": {"defect": "Mg on In's site"}, "method": {"name": "r²SCAN supercell at one k-point, searched from several starting structures in PBEsol, corrected for its size, and set against HSE06's band edges, with the energies of the states that are stable or nearly so from a larger supercell of 140 atoms", "program": "VASP 6.6.1, with our DFT code for the band edges and the permittivity, and pydefect 0.10.1 for the correction", "known_error": "Twenty-four acceptors' levels were 0.26 eV from measured ones on average, and mostly too deep; formation energies were 0.5 eV off for Schottky and Frenkel pairs, nearly all in halides, and a like calculation of neutral oxygen vacancies was 0.8 eV off; those tests had no larger supercell and no host whose gap r²SCAN closes."}, "notes": ["Only the nearest neighbours are listed, so longer bonds may be left out."], "caution": "Some of these results are doubtful; see the notes after them.", "values": {"host_band_gap_eV": 0.67, "stable_charges": [0, -1], "transition_levels": [{"charges": "0/-1", "above_valence_band_eV": 0.04, "below_conduction_band_eV": 0.63, "kind": "shallow acceptor"}], "formation_energy_with_fermi_level_at_valence_band_top_eV": {"0": 1.79, "-1": 1.83}, "formation_energy_with_fermi_level_in_mid_gap_eV": 1.49, "growth_for_these_energies": {"chemical_potentials_from_elements_at_0_K_eV": {"Mg": -1.4, "In": 0.0}, "in_equilibrium_with": ["elemental In", "solid Mg₃N₂ from the Materials Project"]}}, "measured": ["Measured on InN (wurtzite, P63mc): defect level above the valence band 60 meV (for Mg, acceptor activation energy).", "Measured on InN (P63mc): defect level above the valence band 0.1 eV (for Mg, acceptor, Mg on In site, approximate value).", "Measured on InN (P63mc): defect level above the valence band 60 meV (for Mg, acceptor, approximate, photoluminescence).", "Measured on InN (P63mc): defect level above the valence band 0.06 eV (for Mg, acceptor)."], "structure": {"cell": {"a": 3.548, "c": 5.722}, "sites": [["In", "2b", "1/3", "2/3", 0], ["N", "2b", "1/3", "2/3", 0.3794]], "relaxed_in": "r²SCAN", "starting_structure": "a measured one from the Crystallography Open Database"}, "ground_state": {"method": "r²SCAN", "program": "our DFT code", "energy_above_hull_meV_per_atom": 0, "magnetic_order": "none"}, "notes_on_the_results": {"notes": ["Charges from +1 to −1 were calculated, in a supercell of 72 atoms whose images lie 10.6 Å apart. There, at one mean-value k-point, away from Γ, VASP relaxed twelve defect structures with PBEsol, and then, with r²SCAN, the best at each charge that the defect held. A relaxation stops, often at its first step in the second functional, once it is predicted to gain under 4 meV more in the first or 8 meV in the second, and that gain is counted. One that runs out of steps may have up to 50 meV left. The size correction (after Kumagai and Oba) uses a static permittivity of 13.3 to 15.8 by axis, from our DFT code's perturbation theory with r²SCAN. That functional gives this crystal a direct gap of only 0.07 eV, so the permittivity is a rough one, from a coarse k-mesh that avoids the points of high symmetry.", "Aligned by the mean electrostatic potential, HSE06's valence-band top lies 0.47 eV below r²SCAN's, and its conduction-band bottom 0.12 eV above r²SCAN's, whose gap is 0.08 eV with the supercell's settings. Unless it is said below, a deep level stays put while those edges move, so its depth changes by that edge's shift.", "With r²SCAN, VASP also relaxed the states that are stable or nearly so in a larger supercell, of 140 atoms whose images lie 13.6 Å apart, and corrected them likewise. That changed their energies by −0.02 eV at −1. The results include those changes, while the structures and any other state's energy are the first cell's. Counting from the valence-band top, the first cell alone gave (0/−1) shallow, about 0.041 eV from the valence-band top by a hydrogen-like model.", "The level (0/−1) is shallow: no deeper state of its hole was found by a search that began in PBEsol, and a hydrogen-like model with a calculated band mass of 0.59 free-electron masses binds it by roughly 0.041 eV.", "At a charge of −1, it has 4 N at 2.09 Å, where In had 4 N at 2.16 Å.", "By these energies the crystal can't form from N₂ at 1000 K and 1 bar (−1.03 eV for N), so the growth that needs the least of that gas is taken, whether or not it is the best.", "These further numbers aren't settled. A state at a charge of 0 isn't counted, since some of the charge is in a band. If it is counted, then by r²SCAN's own states, at +1, 0 and −1, (0/−1) lies 0.04 eV above the valence-band top. A carrier in a wide orbital is counted from its band edge there, and moves with it from r²SCAN to HSE06. The energy of so spread a hole depends on the cell. At its one k-point, the perfect crystal's highest filled level lies 0.11 eV below the valence-band top.", "With the Fermi level at the valence-band top, the formation energy is 3.09 eV at a charge of +1. By these runs that charge is never stable, and in a larger cell the defect may not keep it.", "The remaining notes are on the crystal's structure and ground state.", "In r²SCAN, a gap as narrow as this crystal's is often half the real one, or less."]}, "run_times": {"this_property": ["Our DFT code, r²SCAN single point, 2 runs (4 atoms): 3 s (196 k-points) and 9 s (4,332 k-points) on 4 vCPUs (AMD EPYC).", "Our DFT code, HSE06 single point with band energies, 2 runs (4 atoms, 320 k-points): 15 s (bands at 1 k-point) and 22 s (bands at 3 k-points) on 16 vCPUs (AMD EPYC).", "Our DFT code, r²SCAN single point with band energies (4 atoms, 320 k-points, bands at 4 k-points): 4 s on 4 vCPUs (AMD EPYC).", "Our DFT code, r²SCAN DFPT permittivity and Born charges with their ground state (4 atoms, 144 k-points): 38 s on 4 vCPUs (AMD EPYC).", "Our DFT code, r²SCAN DFPT Γ-point phonons with their ground state (4 atoms, 144 k-points): 2.7 min on 4 vCPUs (AMD EPYC).", "pydefect, finite-size charge corrections, 12 runs: 2 to 3 s each on 4 vCPUs, summing to 25 s.", "Its runs, timed or not, include those on the perfect crystal, and any on an element, but not those behind its hull of competing phases."]}}